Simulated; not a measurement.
{"formula": "V3CP", "space_group": "Cmcm", "property": "dilute substitutional solute", "of": {"solute": "Ba"}, "method": {"name": "r²SCAN supercell, relaxed in a fixed cell and corrected for its strain", "program": "dft", "known_error": "In pure non-magnetic metals, plain r²SCAN missed 22 measured heats of solution by 0.13 eV on average and up to 0.5, 32 changes of volume by 0.6 Å³ and up to 3.8, with transition metals' the worst, and 18 bindings with a vacancy by 0.07 eV and up to 0.2, and all three heats at saturation were 0.3 to 0.7 eV too high; no compound was checked."}, "notes": ["One atom of Ba took the place of one of P or V or C in a supercell of 60 atoms that repeats every 9.3 Å, and the atoms were relaxed in the fixed cell. Each of four unlike sites was calculated.", "An element's sites are numbered in the order in which the structure lists them."], "structure": {"cell": {"a": 3.108, "b": 9.623, "c": 7.479}, "sites": [["V", "4c", 0, 0.0641, 0.25], ["V", "8f", 0, 0.3648, 0.0551], ["C", "4a", 0, 0, 0], ["P", "4c", 0, 0.746, 0.25]], "relaxed_in": "r²SCAN", "starting_structure": "a calculated one from the Materials Project"}, "values": {"replaces": "P", "heat_of_solution_from_its_element_eV": 5.86, "chemical_potential_of_the_replaced_atom_for_that_heat_from_its_element_eV": -1.99, "heat_of_solution_at_saturation_eV": 6.6, "change_of_volume_Å3_per_solute_atom": 19.3}, "ground_state": {"method": "r²SCAN", "program": "dft", "energy_above_hull_meV_per_atom": 11, "magnetic_order": "none"}, "notes_on_the_results": {"notes": ["Its heat of solution on P is 5.86 eV, counted from bcc Ba (space group Im-3m). That is for the growth of the host that favours the solute most, with a chemical potential, counted from the element at 0 K, of −1.99 eV for P, in equilibrium with solid V₆C₅ from the Materials Project, solid V₃P from the Materials Project and solid V₁₈C₂P₉ from the Materials Project. The heat would be 7.49 eV on V2, 8.87 eV on V1 and 9.47 eV on C, in the growth that favours each. At saturation the heat on P is 6.60 eV, with chemical potentials, counted from the elements at 0 K, of −0.74 eV for Ba and −1.99 eV for P, in equilibrium with solid V₆C₅ from the Materials Project, solid V₃P from the Materials Project, solid V₁₈C₂P₉ from the Materials Project and solid Ba₃P₂ from the Materials Project. The higher the heat at saturation, the less dissolves.", "With the Ba on P, relaxing moves the nearest atoms: 8 V by 0.13 to 0.75 Å outwards. The Ba ends 0.61 Å off the site, and as nearest neighbours has 8 V at 2.65 to 2.91 Å, 2 P at 3.00 Å and 4 C at 3.02 Å. By the cell's stress and the host's bulk modulus, each atom of Ba would swell the crystal by 19.3 Å³, or 173% of a mean atom's volume. For the fixed cell's strain, 0.28 eV has been taken off its energy there. For a large misfit, larger cells changed the heats by up to 0.2 eV in our three tests, and may change them by more. This state has no moments, and no run started with one on the solute.", "On V2 the Ba would change the volume by +21.6 Å³, and has 2 C at 2.43 Å, 3 V at 2.56 to 2.83 Å and 2 P at 2.66 Å. On V1 it would change the volume by +21.9 Å³, and has 2 C at 2.32 Å and 2 P at 2.66 Å. On C it would change the volume by +24.8 Å³, and has 6 V at 2.33 to 2.50 Å.", "No site between the atoms was calculated. Each cell was relaxed again after the Ba had been pushed 0.3 Å off its place, so that no symmetry could hold it. That gained no more than 0.02 eV. A lower form may still have been missed. Zero-point motion and the entropy of vibrations are left out."]}, "run_times": {"this_property": ["Choice of a supercell: 2 s on 16 vCPUs (Intel Xeon).", "r²SCAN single point, 11 runs: from 23 s (10 atoms, 1,440 k-points) to 4.8 min (60 atoms, 240 k-points) on 16 vCPUs, summing to 20 min.", "r²SCAN relaxation in a fixed cell, 12 runs (60 atoms, 3×3×3 k-mesh): from 28 s (5 steps) to 2.6 min (7 steps) on 16 vCPUs, summing to 13 min.", "Together these used 9.0 vCPU-hours.", "Its runs, timed or not, include those on the perfect crystal, but not any shared ones behind its elements' energies and its competing phases."]}}